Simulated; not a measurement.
{"formula": "LiSr2ReO6", "space_group": "Fm-3m", "property": "relaxed structure and formation energy", "method": {"name": "r²SCAN", "program": "dft", "known_error": "On oxides and halides in our tests, it missed measured formation enthalpies by 0.07 eV per atom and volumes by 1% on average. Its competing phases and elements may have used any of our builds. Put on one zero, their energies agreed within 0.13 meV per atom in nine of ten, but about one magnetic run in fifty ended in another state."}, "notes": ["A learned potential took the relaxation's first steps, and DFT finished it. No distortion of lower symmetry was looked for, except any that an order of spins or orbitals brings, so the crystal may be unstable against one.", "The values with spin–orbit coupling rest on a further run, with no atom moved. All the others leave it out.", "The hull is built from a list of measured and predicted phases of these elements, in the same method. Most of those were relaxed by a learned potential and then loosely by DFT, which in a few left the potential's cell as it was.", "In our tests the cohesive energies of 22 transition metals missed by 0.4 eV per atom on average, and a compound carries its elements' errors in proportion.", "The formation energy is relative to bcc Li, fcc Sr (ferromagnetic in r²SCAN, unlike the real metal; the moments lower that metal by about 8 meV per Sr atom), hcp Re and O₂ molecules.", "A real form can lie above another if it is made at high pressure or temperature. DFT can also misrank two forms, as r²SCAN puts rutile above anatase, and hcp Co above bcc.", "The gap in r²SCAN is typically 20 to 30% too narrow, by our tests."], "structure": {"cell": {"a": 7.848}, "sites": [["Li", "4a", 0, 0, 0], ["Sr", "8c", 0.25, 0.25, 0.25], ["Re", "4b", 0.5, 0.5, 0.5], ["O", "24e", 0.2618, 0, 0]], "relaxed_in": "r²SCAN", "before_relaxation": {"source": "a calculated one from the Materials Project", "space_group": "Fm-3m", "cell": {"a": 7.956}, "sites": [["Li", "4a", 0, 0, 0], ["Sr", "8c", 0.25, 0.25, 0.25], ["Re", "4b", 0.5, 0.5, 0.5], ["O", "24e", 0.2615, 0, 0]]}}, "values": {"formation_energy_eV_per_atom": -2.572, "energy_above_hull_meV_per_atom": 7, "cohesive_energy_eV_per_atom": 5.55, "band_gap_eV": 2.13, "gap_is_direct": false, "least_direct_gap_eV": 2.21, "density_g_per_cm3": 6.38, "volume_Å3_per_atom": 12.08, "magnetic_order": "none", "formation_energy_with_spin_orbit_eV_per_atom": -2.565, "band_gap_with_spin_orbit_eV": 2.1, "least_direct_gap_with_spin_orbit_eV": 2.19, "dimensions_of_bonding": 3, "is_polar": false, "nearest_neighbours_Å": {"Re–O": 1.87, "Li–O": 2.05, "Sr–O": 2.78}, "neighbours": {"Li": "6 O at 2.05 Å [LiO₆ octahedron]", "Sr": "12 O at 2.78 Å [SrO₁₂ cuboctahedron]", "Re": "6 O at 1.87 Å [ReO₆ octahedron]", "O": "1 Re at 1.87 Å, 1 Li at 2.05 Å and 4 Sr at 2.78 Å"}, "shortest_distances_of_other_pairs_Å": {"Li–Sr": 3.4, "Sr–Re": 3.4, "Li–Re": 3.92, "Sr–Sr": 3.92}, "lowest_mixture_of_other_formulas": [{"formula": "Sr5Re2O12", "space_group": "R-3c", "share_of_atoms": 0.76, "formation_energy_eV_per_atom": -2.682, "structure_is_from": "the Materials Project"}, {"formula": "Li5ReO6", "space_group": "C2/m", "share_of_atoms": 0.24, "formation_energy_eV_per_atom": -2.145, "structure_is_from": "the Materials Project"}], "energy_above_that_mixture_meV_per_atom": -19}, "notes_on_the_results": {"notes": ["Through its 6 O, Li shares faces with 8 Sr, and corners with 6 Re. Through its 12 O, Sr shares faces with 4 Li, 6 Sr and 4 Re, and corners with 12 Sr. Through its 6 O, Re shares faces with 8 Sr, and corners with 6 Li.", "The crystal lies 7 meV per atom above another structure of this formula, one from the Materials Project in space group I4/m. That structure has a formation energy of −2.578 eV per atom and 12.2 Å³ per atom, and is listed with 10 atoms in its primitive cell. On its own mesh of k-points, that structure's gap is 2.3 eV in r²SCAN. The Materials Project or the COD lists a sample in that space group.", "The relaxed crystal is itself among the listed phases, one from the Materials Project, and the Materials Project or the COD lists a sample in its space group.", "No moments survive from a start with parallel spins.", "The band gap is indirect, from Γ to X. The least direct gap lies at X."]}, "run_times": {"relaxation_and_ground_state": ["The learned potential PET-MAD, first guess at the structure, which DFT may not use (10 atoms): 12 s on 4 vCPUs (AMD EPYC).", "r²SCAN single point, 3 runs (10 atoms): from 5 s (7×7×7 k-mesh) to 7 s (4×4×4 k-mesh, spin-polarised) on 4 vCPUs (AMD EPYC), summing to 17 s.", "r²SCAN relaxation (10 atoms, 4×4×4 k-mesh, 5 steps): 7 s on 4 vCPUs (AMD EPYC).", "r²SCAN single point with band energies, 2 runs (10 atoms, 4×4×4 k-mesh): 4 s (bands at 6 k-points) and 7 s (bands at 33 k-points) on 4 vCPUs (AMD EPYC).", "r²SCAN+SOC single point with band energies (10 atoms, 4×4×4 k-mesh, bands at 6 k-points): 9 s on 4 vCPUs (AMD EPYC).", "Together these used 3.7 vCPU-minutes."]}}